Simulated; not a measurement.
{"series": "Core levels after adsorption of the compounds MI4 on amorphous Al₂O₃ with 7.2 OH per nm²", "what_changes": "the central atom M", "about": "These values are gathered from the members' own records, and the series may have further members that aren't given here. A pair of members is compared in the methods that have both. The methods disagree on it if two put it in opposite orders, each by more than any stated margin, and it's otherwise too close to tell if one is within that margin. Signs are counted likewise. A percentage is null where the mean size is within the margin. Agreement between methods doesn't show that they're right.", "quantities": [{"quantity": "shift of the named atom's line from the free molecule's, in eV", "methods_and_checks": ["Plane-wave PAW DFT in VASP 6.6.1, as the difference of total energies with and without a core hole, corrected on a surface for the hole's periodic images. Each functional takes the same structure, which r²SCAN+rVV10 in our DFT code relaxed, mostly from a learned potential's proposal. Each element's binding energies are tied to one measured line, so the functionals' agreement on their size shows little, and it's their changes between members that test them. The runs have a frozen core, and on our test molecules r²SCAN's 2p shifts of Al, Si, P and S were on average 6 to 7% larger than all-electron PySCF's, by up to 0.6 eV, and some metals' were off by as large a share or more. A small shift whose initial- and final-state parts nearly cancel can be off by a larger one. A member with unlike atoms of an element gives the sort that its note names. Unless the quantity names an element, that atom can be of another element from one member to the next, as the one that binds comes first. Outside metals each face has its own zero, its vacuum level, so a change of binding energy between faces includes that of their potentials, and spectra wouldn't show it as it stands. Members can differ in their site and coverage, and their own records have the known errors."], "members": [{"member": "SiI4", "note": "2p3/2 of Si in SiI4, bonded to 4 I, and to O of the surface; counted from free SiI4's Si bonded to 4 I; its sort is unchecked against measurements", "r²SCAN": -1.69, "HSE06": -1.65, "PBEsol": -1.75}, {"member": "TiI4", "note": "", "r²SCAN": -1.1, "HSE06": -1.01, "PBEsol": -1.15}, {"member": "HfI4", "note": "4f7/2 of Hf in HfI4, bonded to 4 I, and to 3 O of the surface; counted from free HfI4's Hf bonded to 4 I; its own record has a doubt; its sort is unchecked against measurements", "r²SCAN": -1.49, "HSE06": -1.49, "PBEsol": -1.53}], "agreement": {"margin": 0.1, "all methods": {"on_each_member's_sign": {"agree": 3, "disagree": 0}, "on_each_pair's_order": {"agree": 3, "disagree": 0}}, "HSE06 against r²SCAN": {"on_each_member's_sign": {"agree": 3, "disagree": 0}, "on_each_pair's_order": {"agree": 3, "disagree": 0}, "mean_difference": 0.0433, "mean_absolute_difference_as_percent_of_the_mean_size": 3.0, "mean_absolute_difference_in_changes_between_members_as_percent_of_their_mean_size": 15.3}, "PBEsol against r²SCAN": {"on_each_member's_sign": {"agree": 3, "disagree": 0}, "on_each_pair's_order": {"agree": 3, "disagree": 0}, "mean_difference": -0.05, "mean_absolute_difference_as_percent_of_the_mean_size": 3.5, "mean_absolute_difference_in_changes_between_members_as_percent_of_their_mean_size": 3.4}}}, {"quantity": "I 3d5/2 binding energy from the clean face's vacuum level, in eV", "methods_and_checks": ["Plane-wave PAW DFT in VASP 6.6.1, as the difference of total energies with and without a core hole, corrected on a surface for the hole's periodic images. Each functional takes the same structure, which r²SCAN+rVV10 in our DFT code relaxed, mostly from a learned potential's proposal. Each element's binding energies are tied to one measured line, so the functionals' agreement on their size shows little, and it's their changes between members that test them. The runs have a frozen core, and on our test molecules r²SCAN's 2p shifts of Al, Si, P and S were on average 6 to 7% larger than all-electron PySCF's, by up to 0.6 eV, and some metals' were off by as large a share or more. A small shift whose initial- and final-state parts nearly cancel can be off by a larger one. A member with unlike atoms of an element gives the sort that its note names. Unless the quantity names an element, that atom can be of another element from one member to the next, as the one that binds comes first. Outside metals each face has its own zero, its vacuum level, so a change of binding energy between faces includes that of their potentials, and spectra wouldn't show it as it stands. Members can differ in their site and coverage, and their own records have the known errors."], "members": [{"member": "SiI4", "note": "3d5/2 of I in SiI4, bonded to Si; the mean of 1 at 623.48 and 3 at 624.42 in r²SCAN; its sort is unchecked against measurements", "r²SCAN": 624.18, "HSE06": 624.18, "PBEsol": 624.18}, {"member": "TiI4", "note": "", "r²SCAN": 623.74, "HSE06": 623.8, "PBEsol": 623.81}, {"member": "HfI4", "note": "3d5/2 of I in HfI4, bonded to Hf, and to Al of the surface; its own record has a doubt; its sort is unchecked against measurements", "r²SCAN": 623.96, "HSE06": 624.0, "PBEsol": 624.01}], "agreement": {"margin": 0.1, "all methods": {"on_each_member's_sign": {"agree": 3, "disagree": 0}, "on_each_pair's_order": {"agree": 3, "disagree": 0}}, "HSE06 against r²SCAN": {"on_each_member's_sign": {"agree": 3, "disagree": 0}, "on_each_pair's_order": {"agree": 3, "disagree": 0}, "mean_difference": 0.0333, "mean_absolute_difference_as_percent_of_the_mean_size": 0.0, "mean_absolute_difference_in_changes_between_members_as_percent_of_their_mean_size": 13.6}, "PBEsol against r²SCAN": {"on_each_member's_sign": {"agree": 3, "disagree": 0}, "on_each_pair's_order": {"agree": 3, "disagree": 0}, "mean_difference": 0.04, "mean_absolute_difference_as_percent_of_the_mean_size": 0.0, "mean_absolute_difference_in_changes_between_members_as_percent_of_their_mean_size": 15.9}}}, {"quantity": "shift from the substrate's own line, of a surface atom that the species has changed, in eV", "methods_and_checks": ["Plane-wave PAW DFT in VASP 6.6.1, as the difference of total energies with and without a core hole, corrected on a surface for the hole's periodic images. Each functional takes the same structure, which r²SCAN+rVV10 in our DFT code relaxed, mostly from a learned potential's proposal. Each element's binding energies are tied to one measured line, so the functionals' agreement on their size shows little, and it's their changes between members that test them. The runs have a frozen core, and on our test molecules r²SCAN's 2p shifts of Al, Si, P and S were on average 6 to 7% larger than all-electron PySCF's, by up to 0.6 eV, and some metals' were off by as large a share or more. A small shift whose initial- and final-state parts nearly cancel can be off by a larger one. A member with unlike atoms of an element gives the sort that its note names. Unless the quantity names an element, that atom can be of another element from one member to the next, as the one that binds comes first. Outside metals each face has its own zero, its vacuum level, so a change of binding energy between faces includes that of their potentials, and spectra wouldn't show it as it stands. Members can differ in their site and coverage, and their own records have the known errors."], "members": [{"member": "SiI4", "note": "1s of surface O bonded to H and Al, and to Si of the species; its sort is unchecked against measurements", "r²SCAN": 1.21, "HSE06": 1.22, "PBEsol": 1.15}, {"member": "TiI4", "note": "1s of surface O bonded to H and Al, and to Ti of the species; its own record has a doubt; its sort is unchecked against measurements", "r²SCAN": 0.62, "HSE06": 0.68, "PBEsol": 0.6}, {"member": "HfI4", "note": "1s of surface O bonded to 3 Al, and to Hf of the species; its own record has a doubt; its sort is unchecked against measurements", "r²SCAN": -0.13, "HSE06": -0.11, "PBEsol": -0.08}], "agreement": {"margin": 0.1, "all methods": {"on_each_member's_sign": {"agree": 2, "disagree": 0, "too_close_to_tell": 1}, "on_each_pair's_order": {"agree": 3, "disagree": 0}}, "HSE06 against r²SCAN": {"on_each_member's_sign": {"agree": 3, "disagree": 0}, "on_each_pair's_order": {"agree": 3, "disagree": 0}, "mean_difference": 0.03, "mean_absolute_difference_as_percent_of_the_mean_size": 4.6, "mean_absolute_difference_in_changes_between_members_as_percent_of_their_mean_size": 3.7}, "PBEsol against r²SCAN": {"on_each_member's_sign": {"agree": 2, "disagree": 0, "too_close_to_tell": 1}, "on_each_pair's_order": {"agree": 3, "disagree": 0}, "mean_difference": -0.01, "mean_absolute_difference_as_percent_of_the_mean_size": 6.6, "mean_absolute_difference_in_changes_between_members_as_percent_of_their_mean_size": 8.2}}}]}